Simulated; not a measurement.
{"formula": "LaMn6Sn4Ge2", "space_group": "P6/mmm", "property": "magnetic ground state among collinear orders", "method": {"name": "r²SCAN", "program": "dft", "known_error": "On metals of V to Ni other than oxides and halides in our tests, it told rightly whether a magnet has a net moment or is an antiferromagnet in 82 of 96, made strong magnets' net moments 14% too large on average, and gave moments to 13 of 22 that have no magnetic order. Its competing phases and elements may have used any of our builds. Put on one zero, their energies agreed within 0.13 meV per atom in nine of ten, but about one magnetic run in fifty ended in another state."}, "notes": ["The moments are spins alone, and a site's is that within a sphere whose radius is about 0.4 of its atom's shortest bond.", "A label such as Sn1 counts that element's sites, in the structure's order.", "The values with spin–orbit coupling rest on a further run, with no atom moved and the spins started along c. All the others leave it out.", "Moments that are too large can reverse the polarisation's sign, as they do in iron.", "r²SCAN puts grey tin, the reference for Sn, about 0.1 eV per atom too far below white tin, the metal (against the real difference in Mehl et al., arXiv:2010.07168). So a metal's formation energy can be about 0.1 eV too high for each Sn atom, as our fit to measured intermetallics also finds, with a wide scatter. That changes its energy above the hull only where elemental Sn is a competing phase.", "In our tests r²SCAN made most magnetic metals' net moments too large, a few by over half. A weak moment can be several times too large, and even a large one may not be real.", "r²SCAN's large moments on Mn made several metals' volumes over 5% too large in our tests."], "caution": "Some of these results are doubtful; see the notes after them.", "values": {"magnetic_order": "ferromagnetic", "kind_of_order_is_decided_in_this_method": true, "net_moment_μB_per_formula_unit": 21.93, "magnetisation_T": 1.01, "site_moments_μB": {"La": -0.12, "Mn": 3.77, "Sn1": -0.11, "Sn2": -0.08, "Ge": -0.17}, "spin_polarisation_at_fermi_level_percent": -31, "with_spin_orbit": {"sizes_of_spin_moments_μB": {"Mn": 3.76, "Ge": 0.17}, "net_spin_moment_μB_per_formula_unit": 21.74}, "without_it_on_the_same_k_points": {"sizes_of_spin_moments_μB": {"Mn": 3.76, "Ge": 0.17}, "net_spin_moment_μB_per_formula_unit": 21.74}, "list_of_orders": [{"order": "parallel spins", "energy_meV_per_magnetic_atom": 0}, {"order": "spins opposed in 2/3 of the Mn–Mn pairs at 2.86 Å, none at 4.10 Å, all at 4.79 Å and 2/3 at 4.96 Å", "energy_meV_per_magnetic_atom": 14.1}, {"order": "spins opposed in 2/3 of the Mn–Mn pairs at 2.86 Å, all at 4.10 Å, all at 4.79 Å and 2/3 at 4.96 Å", "energy_meV_per_magnetic_atom": 23}, {"order": "spins opposed in 2/3 of the Mn–Mn pairs at 2.86 Å, none at 4.10 Å, all at 4.79 Å and 1/3 at 4.96 Å", "energy_meV_per_magnetic_atom": 25}]}, "structure": {"cell": {"a": 5.724, "c": 8.89}, "sites": [["La", "1a", 0, 0, 0], ["Mn", "6i", 0.5, 0, 0.2305], ["Sn", "2d", "1/3", "2/3", 0.5], ["Sn", "2e", 0, 0, 0.3418], ["Ge", "2c", "1/3", "2/3", 0]], "relaxed_in": "r²SCAN", "starting_structure": "a guess, made by putting other elements into another crystal's structure, and relaxing or resizing it with learned potentials"}, "ground_state": {"method": "r²SCAN", "program": "dft", "energy_above_hull_meV_per_atom": 53}, "notes_on_the_results": {"notes": ["By their coarse meshes of k-points, the list's energies can be several meV off.", "The polarisation is averaged over about 0.1 eV, and is negative since it favours the minority spin.", "This is the lowest state found from ten collinear starts. The list's distances and energies, per Mn, are from rougher runs with fewer k-points, on the structure relaxed from parallel spins. With the two compared states relaxed and with the full k-points, the best other state lies 6.5 meV per Mn higher. The list leaves out further states, from +27 up."]}}